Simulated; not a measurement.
{"formula": "TiCo3B2", "space_group": "P6/mmm", "property": "plasma frequency and Fermi velocity", "method": {"name": "r²SCAN", "program": "The DFT code and BoltzTraP2 26.3.1", "known_error": "In our tests on 28 metals, its plasma frequencies missed the measured ones by 13% in the median and were mostly too high, most of all in the magnets Fe and FeSn, at 1.7 and 2.6 times the measured."}, "notes": ["BoltzTraP2 interpolated the bands from 1980 irreducible k-points. The sums over the Fermi surface are at 300 K, without spin–orbit coupling. The plasma frequency is Drude's, unscreened. All electrons are taken to have one mean free path λ, which isn't calculated. Correlations that make electrons heavier are left out.", "These are the figures of the magnetic order that is given, and can change much with that order.", "The remaining notes are on the crystal's structure and ground state.", "r²SCAN puts the magnetic metals Cr, Fe and Co too low in energy beside many of their compounds, so one that has been made can seem unstable, most of all where that element is among its competing phases.", "r²SCAN can give a metal moments that are too large, or that the real one lacks, and can choose the wrong order."], "caution": "The crystal's structure or ground state is in some doubt; see the notes after the results.", "structure": {"cell": {"a": 4.797, "c": 2.892}, "sites": [["Ti", "1a", 0, 0, 0], ["Co", "3g", 0.5, 0, 0.5], ["B", "2c", "1/3", "2/3", 0]], "relaxed_in": "r²SCAN", "starting_structure": "a calculated one from the Alexandria database"}, "values": {"plasma_frequency_eV": 3.98, "rms_fermi_velocity_1e5_m_per_s": 3.62, "resistivity_times_mean_free_path_1e-16_ohm_m2": 12.0, "lowest_plasma_frequency_eV": 2.44, "highest_plasma_frequency_eV": 5.97, "resistivity_times_mean_free_path_along_best_axis_1e-16_ohm_m2": 5.66, "resistivity_times_mean_free_path_along_worst_axis_1e-16_ohm_m2": 27.3}, "ground_state": {"method": "r²SCAN", "program": "dft", "energy_above_hull_meV_per_atom": 189, "magnetic_order": "antiferromagnetic", "kind_of_order_is_decided_in_this_method": false}, "notes_on_the_results": {"notes": ["The plasma frequency is 2.44 eV in the ab plane and 5.97 along c, with a root mean square of 3.98. On their own k-mesh, these sums have 0.44 states per eV and atom at the Fermi level.", "The resistivity times λ is 27.3 × 10⁻¹⁶ Ω m² in the ab plane and 5.66 along c, with a harmonic mean of 12.0.", "The remaining notes are on the crystal's structure and ground state.", "Another structure of this formula, one built by analogy in space group R-3m, lies 65 meV per atom below the crystal.", "The magnetic order is undecided, since the lowest states are too close to rank with confidence.", "In its magnetic order, a distortion shifts atoms by up to 0.01 Å, which is averaged out in the structure that is given."]}, "run_times": {"this_property": ["r²SCAN single point with band energies, 11 runs (12 atoms, 918 k-points, spin-polarised): from 24 s (bands at 120 k-points) to 64 s (bands at 320 k-points) on 16 vCPUs, summing to 6.0 min.", "BoltzTraP2, band interpolation and Boltzmann transport, 4 runs (12 atoms, 18 bands): from 8 s (120 irreducible k-points) to 36 s (1,980 irreducible k-points) on 4 vCPUs (Intel Xeon), summing to 62 s.", "Together these used 1.7 vCPU-hours."]}}